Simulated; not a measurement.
{"formula": "GdBi3Cr4O12", "space_group": "Pm", "property": "electric field gradients and quadrupole couplings", "method": {"name": "r²SCAN+U (U = 1 eV on Cr)", "program": "dft", "known_error": "In our tests on 74 crystals, none a known magnet or with a U, 83 quadrupole couplings lay typically 10% from the measured ones, but small ones can be far off, and in four salts with nearly degenerate d orbitals Fe's Mössbauer splittings were mostly 1.6 to 3 times too large."}, "notes": ["The gradients are for atoms at rest. Vzz is the tensor's principal value of largest size. A coupling is the size of eQVzz/h, for the isotope's tabulated quadrupole moment Q (Stone, IAEA, INDC(NDS)-0833, 2021, and for Bi arXiv:2503.19488). A site's number counts its element's sites in the structure's order. The gradients are calculated with harder PAW data than usual, which can change the gradients at elements other than Bi by about a tenth.", "Spin–orbit coupling is left out, which can move the gradients at and beside Gd and Bi. In our tests it moved some heavy elements' by next to nothing, and Bi's in Bi₂Se₃ by over half.", "The gradient at Gd is less sure than the known error says: in our tests on three metals, Gd's was 0.4 to 1.6 times the measured one.", "The remaining notes are on the crystal's structure and ground state.", "In our tests on oxides, the gap in r²SCAN with a U missed measured ones by 0.5 eV on average, and was about as often too wide as too narrow.", "With spin–orbit coupling a gap in r²SCAN+U is usually too narrow, so it needn't be nearer the real one than the gap without.", "r²SCAN+U can choose the wrong magnetic order, or give one to a crystal that really has none."], "caution": "Some of these results are doubtful; see the notes after them.", "values": {"sites": {"Gd": {"Vzz_1e21_V_per_m2": -11.5, "asymmetry": 0.46, "isotope": "155Gd", "quadrupole_coupling_size_MHz": 352, "highest_NQR_line_MHz": 182}, "Bi1": {"Vzz_1e21_V_per_m2": -13.7, "asymmetry": 0.09, "Vzz_axis": "at 49° to its shortest bond (to O)", "isotope": "209Bi", "quadrupole_coupling_size_MHz": 139, "highest_NQR_line_MHz": 23.2}, "Bi2": {"Vzz_1e21_V_per_m2": -14.7, "asymmetry": 0.02, "Vzz_axis": "at 48° to its shortest bond (to O)", "isotope": "209Bi", "quadrupole_coupling_size_MHz": 150, "highest_NQR_line_MHz": 25.1}, "Bi3": {"Vzz_1e21_V_per_m2": -14.8, "asymmetry": 0.07, "Vzz_axis": "at 39° to its shortest bond (to O)", "isotope": "209Bi", "quadrupole_coupling_size_MHz": 151, "highest_NQR_line_MHz": 25.1}, "Cr1": {"Vzz_1e21_V_per_m2": -0.3, "asymmetry": 0.26, "isotope": "53Cr", "quadrupole_coupling_size_MHz": 1.09, "highest_NQR_line_MHz": 0.55}, "Cr2": {"Vzz_1e21_V_per_m2": 0.32, "asymmetry": 0.59, "isotope": "53Cr", "quadrupole_coupling_size_MHz": 1.17, "highest_NQR_line_MHz": 0.619}, "O1": {"Vzz_1e21_V_per_m2": 4.01, "asymmetry": 0.55, "isotope": "17O", "quadrupole_coupling_size_MHz": 2.48, "highest_NQR_line_MHz": 0.706}, "O2": {"Vzz_1e21_V_per_m2": -4.41, "asymmetry": 0.59, "isotope": "17O", "quadrupole_coupling_size_MHz": 2.73, "highest_NQR_line_MHz": 0.773}, "O3": {"Vzz_1e21_V_per_m2": -3.23, "asymmetry": 0.48, "isotope": "17O", "quadrupole_coupling_size_MHz": 2.0, "highest_NQR_line_MHz": 0.576}, "O4": {"Vzz_1e21_V_per_m2": -3.26, "asymmetry": 0.46, "isotope": "17O", "quadrupole_coupling_size_MHz": 2.02, "highest_NQR_line_MHz": 0.582}, "O5": {"Vzz_1e21_V_per_m2": 4.16, "asymmetry": 0.96, "isotope": "17O", "quadrupole_coupling_size_MHz": 2.57, "highest_NQR_line_MHz": 0.685}, "O6": {"Vzz_1e21_V_per_m2": 3.7, "asymmetry": 0.29, "isotope": "17O", "quadrupole_coupling_size_MHz": 2.29, "highest_NQR_line_MHz": 0.676}, "O7": {"Vzz_1e21_V_per_m2": 2.77, "asymmetry": 0.32, "isotope": "17O", "quadrupole_coupling_size_MHz": 1.72, "highest_NQR_line_MHz": 0.505}, "O8": {"Vzz_1e21_V_per_m2": 3.31, "asymmetry": 0.47, "isotope": "17O", "quadrupole_coupling_size_MHz": 2.05, "highest_NQR_line_MHz": 0.59}}}, "structure": {"cell": {"a": 5.383, "b": 7.712, "c": 5.564, "beta": 90.01}, "sites": [["Gd", "1a", -0.0005, 0, -0.0012], ["Bi", "1a", 0.4767, 0, 0.4934], ["Bi", "1b", 0.4962, 0.5, 0.3952], ["Bi", "1b", 0.979, 0.5, 0.8964], ["Cr", "2c", 0.4853, 0.2478, 0.9416], ["Cr", "2c", 0.9858, 0.2485, 0.4426], ["O", "1a", 0.5799, 0, 0.9188], ["O", "1a", 0.8969, 0, 0.413], ["O", "1b", 0.0758, 0.5, 0.4655], ["O", "1b", 0.3969, 0.5, 0.9649], ["O", "2c", 0.183, 0.2022, 0.7412], ["O", "2c", 0.2787, 0.2004, 0.2324], ["O", "2c", 0.6829, 0.2922, 0.6426], ["O", "2c", 0.7881, 0.2897, 0.1432]], "relaxed_in": "r²SCAN+U (U = 1 eV on Cr)", "starting_structure": "a guess, made by putting other elements into another crystal's structure, and relaxing or resizing it with learned potentials"}, "ground_state": {"method": "r²SCAN+U", "program": "dft", "energy_above_hull_meV_per_atom": 17, "magnetic_order": "ferrimagnetic", "kind_of_order_is_decided_in_this_method": false}, "notes_on_the_results": {"notes": ["By Löwdin's projections, Bi1's p orbital along the axis of Vzz holds 0.54 electrons, and the two across it 0.52 each on average; Bi2's p orbital along the axis of Vzz holds 0.54 electrons, and the two across it 0.52 each on average; Bi3's p orbital along the axis of Vzz holds 0.54 electrons, and the two across it 0.52 each on average. These counts move charge from anions to cations, so they compare only between sites with like neighbours, and to about 0.03 electron. In our tests an imbalance of under 0.2 electron followed the gradient poorly.", "The gradients are those of the magnetic state, whose order, uneven filling of the orbitals or slight distortion can give a site a gradient or an asymmetry that the structure's symmetry forbids. Where it makes a site's atoms differ, the largest is given. Vzz runs from −0.30 to −0.25 at Cr1. An NQR line leaves out the hyperfine field of that order, which would split it.", "Where the asymmetry is near 1, Vzz's sign and axis say little.", "The remaining notes are on the crystal's structure and ground state.", "The magnetic order is undecided, since most of the net moment is that of Gd spins, alone or in chains or layers, on which the other spins' couplings largely cancel, and no order was obtained that differs only in that these alternate."]}, "run_times": {"this_property": ["r²SCAN+U single point with electric field gradients (20 atoms, 180 k-points, spin-polarised, 800 eV cutoff): 7.8 min on 16 vCPUs (Intel Xeon).", "r²SCAN+U single point (20 atoms, 180 k-points, spin-polarised): 6.2 min on 16 vCPUs (Intel Xeon).", "Together these used 3.7 vCPU-hours."]}}